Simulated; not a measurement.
{"step": "Si• + HF → Si–F + H", "site": "a dangling bond on Si, backed by three Si", "place": "0.7 Å into the Si from interface 2, the lower (001) face of Si under HfO₂", "stack": "HfO₂ on Si(001)", "series": ["a molecule that passivates one dangling bond and frees an H atom (at H124, a dangling bond on Si, backed by three Si) in a stack of HfO₂ on Si(001), by the molecule", "the step X• + HF → X–F + H (X is the site's own atom), at the dangling bonds in a stack of HfO₂ on Si(001)"], "model": "The clean cell has 237 atoms and is 10.9 × 10.9 Å in the plane. It repeats 17 Å of Si and 14 Å of amorphous HfO₂, with no vacuum. The cell is a periodic stack of 17 Å of Si(001), at its own r²SCAN lattice in the plane, and 14 Å of amorphous HfO₂, of about 10.0 g/cm³. The channel's two faces have 24 Si–O and 4 Si–H bonds, and 2 Si–Si between their own atoms. The film has just enough oxygen to close every shell. The learned potentials NEP89 and PET-MAD melted the film and cooled it over about 160 ps, with restraints that kept the faces' chosen bonds, the layers and a small dipole, and kept it from crystallising. It was chosen from several such quenches for a clean gap and a weak field in the channel, in r²SCAN. r²SCAN made and undid 24 defects in it, to let it settle, and relaxed its atoms and its period. A real interface has many local structures, and this is only one model.", "method": "Plane-wave PAW DFT in our DFT code, with waves that fade out about a cutoff of 510 eV and end at 561, the one k-point (¼, ¼, ¼) and 0.01 eV of Gaussian smearing. A model of springs sketched routes for this step, with its possible partners and the sides from which they meet. PET-MAD and another learned potential followed those, and proposed 6 routes. The meta-GGA r²SCAN took a single point at each one's top, and relaxed the ends of the lowest 4, with all atoms free in a fixed lattice. It ran a climbing-image nudged elastic band of five inner images on 3 of them, and the one with about the lowest top is given, with a preference for the named bonds and for low ends. The values in the screened hybrid HSE06, the double range-separated hybrid HISS, the long-range corrected hybrid LC-ωPBE, r²SCAN+rVV10 and the GGA RPBE are single points on r²SCAN's structures. The periodic images of each stage's fitted dipole are removed by this study's own model of layered dielectrics. Every functional's start, top and end were solved with a search for lower electronic states. This is one step at one site of one model, and another mechanism can be lower. The energies have no vibrations, tunnelling or temperature.", "known_errors": "Against 10 measured activation energies of H₂'s reaction with dangling bonds and of the H's loss, with zero-point terms, HSE06 was 0.35 eV off on average (16% of their size). That missed our marks, but beat predicting no change between like cases. The others' mean misses were: HISS 0.36 eV (17%), r²SCAN 0.39 eV (18%). At the Si and Ge of a channel, its barriers counted from H₂ in the gas were on average 0.33 eV too low (21%), and its energies to free an H atom 0.48 eV too high (18%). Some of the measured barriers count from H₂ dissolved in the oxide, which could move that first error by 0.1 eV (6%) either way. Those are all in Si, SiGe, SiC or SiO₂, and no other material's, passivant's or step's energy was checked. In 162 cases drawn at random, a wider search from another seed found a top over 0.1 eV lower in r²SCAN for 11, by up to 1.05 eV (65% of its barrier). In 124 cases, VASP's r²SCAN barrier on the same structures differed by 0.01 eV on average (0.9%). A site alone was relaxed once from the clean stack's structure, with no search for lower forms. ", "notes": ["In r²SCAN the H that is given off ends bonded to Si6 and Hf169, and not as a free atom.", "In r²SCAN the path passes a well of at least 0.24 eV, so it is more than one step, and only one of its tops was climbed.", "The hybrids' values are single points on r²SCAN's path.", "In r²SCAN another route's start, with the reactants placed otherwise, lies 0.29 eV under this one's, so the barrier from there is that much higher.", "In HSE06, HISS, r²SCAN, r²SCAN+rVV10 and RPBE throughout the step a carrier stays in the stack's own bands, or on atoms further from the site, so the reacting atoms have another charge than the cell's, and the energies have no correction.", "In LC-ωPBE the start has a hole in the stack's own bands, or on atoms further from the site. Its energy then may depend on this thin cell, so no barrier or reaction energy uses it.", "In LC-ωPBE the top has spin or a change of bonds elsewhere in the stack. Its energy then depends on this thin cell, so no barrier or reaction energy uses it.", "In LC-ωPBE the end has a hole in the stack's own bands, or on atoms further from the site. Its energy then may depend on this thin cell, so no barrier or reaction energy uses it."], "conventions": "The reaction energy is the end's less the start's. Each is this route's own local minimum, with the reactants or the products side by side, and their lowest form can lie well under it. Atoms keep their numbers in the clean stack, but for added ones and the site's own H, which follow those, and z runs across the layers. Each near atom is given in one periodic image, so a bond may cross the cell's edge. An IAO charge is an atom's charge in our DFT code's intrinsic atomic orbitals.", "bonds_in_r²SCAN": {"broken": ["Hf174–F238", "F238–H239"], "formed": ["Si6–F238", "Si6–H239", "Hf169–H239"]}, "barrier_eV": {"HSE06": 0.23, "HISS": 0.25, "r²SCAN": 0.14, "r²SCAN+rVV10": 0.15, "RPBE": 0.14}, "reverse_barrier_eV": {"HSE06": 1.1, "HISS": 1.28, "r²SCAN": 0.97, "r²SCAN+rVV10": 0.92, "RPBE": 0.95}, "reaction_energy_eV": {"HSE06": -0.87, "HISS": -1.03, "r²SCAN": -0.83, "r²SCAN+rVV10": -0.77, "RPBE": -0.8}, "reaction_energy_between_the_separated_parts_eV": {"HSE06": -0.08, "HISS": -0.26, "LC-ωPBE": -0.36, "r²SCAN": -0.16, "r²SCAN+rVV10": -0.23, "RPBE": 0.3}, "agreement_of_the_functionals": {"spread_of_the_barrier": "0.11 eV, or 48% of HSE06's barrier", "all_give_the_reaction_energy_one_sign": true}, "paths": {"r²SCAN": {"distance_along_it_angstrom": [0.0, 0.76, 1.96, 3.12, 4.27, 5.56, 6.85], "uncorrected_energy_eV": [0.0, 0.14, -0.58, -0.53, -0.34, -0.75, -0.83], "lengths_angstrom": {"Si6–F238": [3.07, 2.92, 3.1, 2.9, 1.73, 1.64, 1.65], "Si6–H239": [2.15, 1.77, 1.53, 1.53, 1.59, 1.64, 1.69], "Hf169–H239": [3.24, 3.2, 2.44, 2.45, 2.09, 2.08, 2.06], "Hf174–F238": [2.35, 2.17, 1.97, 1.97, 2.64, 3.43, 3.78], "F238–H239": [0.98, 1.23, 2.4, 2.33, 2.15, 2.25, 2.22]}}}, "hydrogen's_vibrations_in_r²SCAN": {"moving_atoms_with_all_others_held": ["H239"], "harmonic_modes_per_cm": {"start": [626, 737, 2674], "top": ["821i", 885, 944], "end": [711, 1071, 1355]}, "zero_point_energy_to_add_eV": {"barrier": {"H": -0.137, "D": -0.097}, "reverse_barrier": {"H": -0.081, "D": -0.057}, "reaction_energy": {"H": -0.056, "D": -0.039}}}, "rates": {"about": "Estimates as (kT/h) exp(−barrier/kT), with any zero-point term above, and with no entropy or tunnelling. They are for atoms that already lie as at that end, so the supply of a reactant isn't in them. A barrier under 0.15 eV has none, nor has a path with no top between its ends, or an end that is held or that lies over a dip. The isotope ratio is from the harmonic partition functions of the modes above. An error of 0.1 eV is a factor of 18 at 125 °C, and of 6 at 400 °C.", "reverse at 125 °C": {"log10_per_second": {"HSE06": 0.0, "HISS": -2.3, "r²SCAN": 1.7, "r²SCAN+rVV10": 2.3, "RPBE": 1.9}, "spread_in_decades": 4.6, "rate_over_that_with_D_for_every_moving_H": 2.1}, "reverse at 400 °C": {"log10_per_second": {"HSE06": 5.5, "HISS": 4.2, "r²SCAN": 6.5, "r²SCAN+rVV10": 6.9, "RPBE": 6.6}, "spread_in_decades": 2.7, "rate_over_that_with_D_for_every_moving_H": 1.7}}, "electrons_in_HSE06": {"gap of Si, eV": 1.13, "start": {"iao_charges": {"F238": -0.44, "H239": 0.4, "Si6": -0.4}, "hirshfeld_spins": {"Si10": 0.03, "Si6": 0.02, "Si9": 0.02, "Si16": 0.02}}, "top": {"iao_charges": {"F238": -0.49, "H239": 0.23, "Si6": -0.28}, "hirshfeld_spins": {"Si10": 0.02, "Si9": 0.02, "Si16": 0.02, "Si28": 0.02}}, "end": {"iao_charges": {"F238": -0.54, "H239": -0.23, "Si6": 0.57}, "hirshfeld_spins": {"Si14": 0.13, "Si6": 0.09, "Si7": 0.06, "Si3": 0.05}}}, "ends_in_r²SCAN": {"start": [{"atom": "F238", "bonds_angstrom": {"H239": 0.983, "Hf174": 2.354}, "bond_angles_degrees": [120.8]}, {"atom": "H239", "bonds_angstrom": {"F238": 0.983}}, {"atom": "Si6", "bonds_angstrom": {"Si13": 2.345, "Si14": 2.409, "Si7": 2.419}, "bond_angles_degrees": [98.9, 102.8, 105.8]}], "end": [{"atom": "F238", "bonds_angstrom": {"Si6": 1.653}}, {"atom": "H239", "bonds_angstrom": {"Si6": 1.689, "Hf169": 2.063}, "bond_angles_degrees": [129.6]}, {"atom": "Si6", "bonds_angstrom": {"F238": 1.653, "H239": 1.689, "Si13": 2.342, "Si7": 2.442, "Si14": 2.484}}]}, "near_atoms_in_r²SCAN_angstrom": {"start": {"H239": [0.28, -0.03, -0.24], "F238": [1.19, 0.0, -0.62], "Si6": [-1.15, -0.03, 1.37], "O137": [-0.31, 1.77, -2.01], "Si14": [0.64, 0.85, 2.72], "O225": [-0.99, -0.89, -2.69], "Hf174": [1.99, 1.96, -1.65], "Hf169": [-2.42, -1.4, -1.39], "O121": [1.68, 2.67, 0.19], "Si3": [2.29, 2.07, 1.55], "Si7": [-2.71, 1.8, 1.57], "O152": [-1.16, -3.05, -1.53], "O125": [-2.86, 2.36, 0.06], "Si13": [-2.01, -1.75, 2.71], "Hf147": [-2.26, 2.31, -1.84], "O155": [3.41, 0.39, -1.7], "O187": [1.67, 0.76, -3.36], "O118": [3.5, 1.02, 1.18], "O119": [2.07, -3.25, -0.22], "O158": [-3.36, 0.36, -1.95], "O167": [1.73, -2.12, -2.88], "O123": [-3.73, -2.64, -0.08], "Si5": [-3.19, -3.31, 1.34], "Hf212": [3.28, -0.78, -3.37], "Si24": [-0.51, 2.32, 4.16], "Si21": [-3.34, -0.47, 4.16], "O120": [-5.35, -0.13, 0.02], "Si10": [-4.58, 0.98, 2.81]}, "top, those over 0.1 Å from the start": {"H239": [0.0, 0.0, 0.0], "F238": [1.06, 0.13, -0.6], "Si6": [-1.03, 0.04, 1.43], "Si14": [0.72, 0.92, 2.79], "Hf174": [1.87, 1.87, -1.61]}, "end, those over 0.1 Å from the start": {"H239": [-2.45, -0.44, 0.43], "F238": [-0.25, -0.42, 0.11], "Si14": [0.71, 0.82, 2.81], "Hf174": [1.97, 2.05, -1.71], "O121": [1.63, 2.52, 0.19], "O125": [-2.73, 2.31, 0.06], "Si13": [-1.97, -1.86, 2.72], "O155": [3.3, 0.41, -1.64], "O158": [-3.41, 0.39, -2.03]}}, "other_routes_in_r²SCAN": ["Its top lies 0.41 eV under the given one's, and in it F238–H239 doesn't change as named.", "Its top lies 0.25 eV over the given one's."], "run_times": ["r²SCAN relaxation in our DFT code (237 atoms): 120 s on 16 vCPUs (AMD EPYC).", "r²SCAN single point with a search for lower states in our DFT code, 6 runs (236 to 238 atoms): 243 to 932 s each on 16 vCPUs (AMD EPYC, Intel Xeon).", "sketches of the reaction's routes from a model of springs: 2 s on 2 vCPUs (AMD EPYC).", "searches for saddles and their ends with a learned potential, and not DFT (238 atoms): 64 s on one shared H100.", "r²SCAN single point in our DFT code, 6 runs (238 atoms): 117 to 317 s each on 16 vCPUs (AMD EPYC, AMD EPYC 9755, Intel Xeon, Intel Xeon 6975P-C).", "r²SCAN relaxation of a reaction's end in our DFT code, 14 runs (236 to 238 atoms): 210 to 1,538 s each on 16 vCPUs (AMD EPYC, AMD EPYC 9755, Intel Xeon, Intel Xeon 6975P-C).", "search of the reaction's routes with the learned potential PET-MAD (238 atoms): 687 s on 16 vCPUs (Intel Xeon).", "r²SCAN elastic band in our DFT code, 3 runs (238 atoms): 3,915 to 6,709 s each on 32 vCPUs (AMD EPYC 9755, Intel Xeon).", "HSE06 single point with a search for lower states in our DFT code, 6 runs (236 to 238 atoms): 1,924 to 4,239 s each on 32 vCPUs (AMD EPYC 9755, Intel Xeon).", "HISS single point with a search for lower states in our DFT code, 5 runs (236 to 238 atoms): 3,326 to 4,062 s each on 32 vCPUs (AMD EPYC 9755, Intel Xeon).", "HISS single point with a search for lower states in our DFT code (237 atoms): 79 s on one H100.", "RPBE single point with a search for lower states in our DFT code, 6 runs (236 to 238 atoms): 175 to 960 s each on 16 vCPUs (AMD EPYC, Intel Xeon).", "r²SCAN+rVV10 single point with a search for lower states in our DFT code, 6 runs (236 to 238 atoms): 249 to 634 s each on 16 vCPUs (AMD EPYC).", "LC-ωPBE single point with a search for lower states in our DFT code, 5 runs (236 to 238 atoms): 5,686 to 17,224 s each on 32 vCPUs (AMD EPYC, AMD EPYC 9755, Intel Xeon).", "LC-ωPBE single point with a search for lower states in our DFT code (237 atoms): 151 s on one H100.", "r²SCAN displacements of hydrogen in our DFT code, 3 runs (238 atoms): 479 to 719 s each on 16 vCPUs (AMD EPYC, Intel Xeon)."]}